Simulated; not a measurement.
{"formula": "Nb3Mo2Au", "space_group": "P4/mmm", "property": "plasma frequency and Fermi velocity", "method": {"name": "r²SCAN", "program": "The DFT code and BoltzTraP2 26.3.1", "known_error": "In our tests on 28 metals, its plasma frequencies missed the measured ones by 13% in the median and were mostly too high, most of all in the magnets Fe and FeSn, at 1.7 and 2.6 times the measured."}, "notes": ["BoltzTraP2 interpolated the bands from 480 irreducible k-points. The sums over the Fermi surface are at 300 K, without spin–orbit coupling. The plasma frequency is Drude's, unscreened. All electrons are taken to have one mean free path λ, which isn't calculated. Correlations that make electrons heavier are left out."], "values": {"plasma_frequency_eV": 4.49, "rms_fermi_velocity_1e5_m_per_s": 3.72, "resistivity_times_mean_free_path_1e-16_ohm_m2": 10.8, "lowest_plasma_frequency_eV": 4.2, "highest_plasma_frequency_eV": 5.01, "resistivity_times_mean_free_path_along_best_axis_1e-16_ohm_m2": 10.1, "resistivity_times_mean_free_path_along_worst_axis_1e-16_ohm_m2": 11.1}, "structure": {"cell": {"a": 3.275, "c": 9.58}, "sites": [["Nb", "1a", 0, 0, 0], ["Nb", "2g", 0, 0, 0.3207], ["Mo", "2h", 0.5, 0.5, 0.1691], ["Au", "1d", 0.5, 0.5, 0.5]], "relaxed_in": "r²SCAN", "starting_structure": "a calculated one from the Alexandria database"}, "ground_state": {"method": "r²SCAN", "program": "dft", "energy_above_hull_meV_per_atom": 66, "magnetic_order": "none"}, "notes_on_the_results": {"notes": ["The plasma frequency is 4.20 eV in the ab plane and 5.01 along c, with a root mean square of 4.49. On their own k-mesh, these sums have 0.96 states per eV and atom at the Fermi level.", "The resistivity times λ is 11.1 × 10⁻¹⁶ Ω m² in the ab plane and 10.1 along c, with a harmonic mean of 10.8."]}, "run_times": {"this_property": ["r²SCAN single point with band energies, 4 runs (6 atoms, 432 k-points): from 14 s (bands at 192 k-points) to 30 s (bands at 320 k-points) on 4 vCPUs (AMD EPYC), summing to 83 s.", "r²SCAN single point with band energies (6 atoms, 432 k-points, bands at 480 k-points): 8 s on 16 vCPUs (AMD EPYC).", "BoltzTraP2, band interpolation and Boltzmann transport, 3 runs (6 atoms, 8 bands): from 8 s (192 irreducible k-points) to 10 s (480 irreducible k-points) on 4 vCPUs (AMD EPYC), summing to 27 s.", "Together these used 9.5 vCPU-minutes."]}}